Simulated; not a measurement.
{"material": "amorphous Ti₅₇Cu₃₃B₁₀", "nominal_atomic_percent": {"B": 10.0, "Cu": 33.0, "Ti": 57.0}, "how_its_cells_were_made": "The learned potential PET-MAD-S 1.6 cooled 6 melts of about 100 atoms (starting temperature 2700 to 3100 K) at 74 to 85 K/ps, with its pressure corrected to DFT's, to 45% of their starting temperature, and then to 300 K in a few ps. VASP, in r²SCAN at one k-point, without spin, then relaxed each glass's atoms and volume at 0 K. So fast a quench leaves more disorder than a real glass has, and the composition may really crystallise or unmix.", "cells": 6, "density": {"method": "The volume that VASP's r²SCAN gave after the learned potential's quench.", "known_error": "Against 31 measured amorphous metals it was 3% high on average, and its root-mean-square error in a change was 9%.", "g_per_cm3": 5.79}, "resistivity": {"method": "Calculated by the Kubo–Greenwood formula, in r²SCAN without spin, by our plane-wave PAW DFT code, at 500 eV on a shifted 3×3×3 mesh. The formula's delta function is broadened to a half-width of 0.1 eV at 1/e of its height. The cells' conductivities are averaged over the axes and then over the cells. The structure is VASP's relaxed one, with no thermal motion, so the temperature enters only by the Fermi function. Spin–orbit coupling, localisation beyond the cell, and a real sample's impurities, voids and surfaces are left out.", "known_error": "It narrowly missed our bar on 93 measured amorphous metals with under 40% of Mn, Fe and Co. It was about 10% low on average, and the root-mean-square error of the logarithm was 26% (32% among films), against 53% for one constant. By a split made afterwards, the 71 that are based on transition metals give 21% against 28%, with 83% of clearly different pairs in the right order, where our bar is 85%. All ten that measure over 300 µΩ cm came out at 0.4 to 0.7 of that. Only one of the 93 held nitrogen, and none was a boride or phosphide of an early transition metal.", "numerical_tests": "In tests on other cells, a 4×4×4 mesh moved seven resistivities by −2 to +7%. In PBEsol, 200 atoms moved three glasses' by about 1%, and raised a better conductor's by 19%. Our own sum on VASP's matrix elements agreed within 3% in three cells, in r²SCAN and PBEsol.", "cautions": ["Some of these results are doubtful; see the notes after them."], "at_300_k_microohm_cm": 195.0, "its_standard_error_over_the_cells": 2.0, "by_cell_microohm_cm": {"1": 200.0, "2": 193.0, "3": 200.0, "4": 187.0, "5": 191.0, "6": 200.0}, "at_other_broadenings_microohm_cm": {"0.05 eV": 197.0, "0.2 eV": 194.0, "0.4 eV": 183.0}, "notes_on_the_results": {"cautions": ["In cell 6, the program found no broadening at which the conductivity is level at 300 K.", "Among the checked alloys that were calculated at 100 to 200 µΩ cm, one constant did as well as this method (22%), so a small difference from another such alloy may not be real."]}}, "thermal_conductivity": {"method": "The electrons' part is from the same Kubo–Greenwood sums, in r²SCAN without spin, by our plane-wave PAW DFT code. The vibrations' part is by the harmonic theory of Allen and Feldman, in r²SCAN without spin, by our plane-wave PAW DFT code. That relaxed the atoms of cells 1 and 2 again, and found the force constants by perturbation theory, at 500 eV and Γ with the levels smeared by 0.2 eV. They were interpolated to 4×4×4 wavevectors, and the theory's delta function was given a standard deviation of 0.64 to 0.67 meV. The structure is frozen at every temperature. Anharmonicity and the long free paths of sound waves are left out.", "known_error": "It failed our check on 17 totals from laboratories, with a root-mean-square error of the logarithm of 44%, against 42% for a guess from one resistivity for all. Without one paper's three Fe–Sn films, whose values are indirect, those are 27 and 39%. By a split made afterwards, the seven non-magnetic ones, all bulk glasses of Zr or Pd, give 9 and 15%, but are too few to judge by. The electrons' part has the resistivity's error. In five non-magnetic glasses the vibrations' part was 0.4 to 0.8 of what the measured total leaves after the Wiedemann–Franz law. Only room temperature was compared.", "total_at_300_k_w_per_m_k": 4.53, "electrons_part_at_300_k_w_per_m_k": 3.74, "their_lorenz_number_v2_per_k2": 2.43e-08, "vibrations_part_at_300_k_w_per_m_k": 0.79, "total_by_temperature_w_per_m_k": {"100 K": 1.82, "150 K": 2.56, "200 K": 3.24, "250 K": 3.89, "300 K": 4.53, "400 K": 5.8, "500 K": 7.08, "600 K": 8.39}}, "thermopower": {"method": "The same Kubo–Greenwood sums, in r²SCAN without spin, by our plane-wave PAW DFT code.", "known_error": "It isn't converged in the mesh or the broadening, and halving or doubling that flipped its sign in about a third of 270 alloys. In three papers' nine glasses, eight of them based on Ca or Ga, its sign was right, and its root-mean-square error was 4 µV/K, against 6 for guessing zero. It didn't follow their changes with composition.", "at_300_k_microvolt_per_k": 0.5, "its_standard_error_over_the_cells": 0.6, "at_other_broadenings_microvolt_per_k": {"0.05 eV": -0.2, "0.2 eV": 1.1}}, "density_of_states": {"method": "Our sums over the same levels, in r²SCAN without spin, by our plane-wave PAW DFT code, each broadened by exp(−x²/s²) with s = 0.15 eV, and counting both spins.", "known_error": "It wasn't checked against measurements. A measured Sommerfeld coefficient is larger than the bare one, by the electrons' coupling to vibrations and spins.", "at_the_fermi_level_per_ev_and_atom": 0.89, "bare_sommerfeld_coefficient_mj_per_k2_and_mole_of_atoms": 2.1, "by_depth_below_the_fermi_level_per_ev_and_atom": {"0.5 eV": 0.99, "1 eV": 0.93, "1.5 eV": 0.74, "2 eV": 0.61, "2.5 eV": 0.7, "3 eV": 1.52, "3.5 eV": 1.87, "4 eV": 1.99, "4.5 eV": 1.32, "5 eV": 0.4, "5.5 eV": 0.21, "6 eV": 0.15, "6.5 eV": 0.12, "7 eV": 0.09, "7.5 eV": 0.08, "8 eV": 0.11}}, "thermodynamics": {"method": "Our harmonic sums over the modes of cells 1 and 2, in r²SCAN without spin, by our plane-wave PAW DFT code, at constant volume and with no part for electrons or spins.", "known_error": "They weren't checked against measurements. They leave out anharmonicity, expansion, the glass transition and the configurational entropy.", "heat_capacity_j_per_g_k": {"100 K": 0.267, "150 K": 0.359, "200 K": 0.408, "250 K": 0.437, "300 K": 0.455, "400 K": 0.475, "500 K": 0.486, "600 K": 0.491}, "vibrational_entropy_at_300_k_j_per_k_and_mole_of_atoms": 29.2, "zero_point_energy_mev_per_atom": 40.1}, "run_times": ["r²SCAN ground state and Kubo–Greenwood sums in our DFT code, 6 runs (98 to 102 atoms): 248 to 314 s each on 16 vCPUs (AMD EPYC).", "r²SCAN relaxation, perturbation theory and Allen–Feldman sums in our DFT code, 2 runs (98 to 102 atoms): 709 to 817 s each on 16 vCPUs (AMD EPYC)."]}